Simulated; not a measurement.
{"formula": "LaNiCu2Al4", "space_group": "R-3m", "property": "optical response and colour of a metal", "method": {"name": "r²SCAN", "program": "dft", "known_error": "In our tests on 21 metals, its reflectance near 633 nm missed the measured one by 4 percentage points in the median, but by 19 to 28 in copper, TiN and AuAl₂, and in an earlier test by 38 in VN."}, "notes": ["The spectrum is that of independent particles, without local fields or spin–orbit coupling. The free electrons' damping isn't calculated, but taken as 0.1 eV. The transitions between bands are smeared by 0.1 eV, and their lifetimes, which would smooth peaks and dips, are left out.", "A reflectance is a flat surface's at normal incidence, and the colour is that of its mirror reflection in daylight. They and ε are means over polarisations. The film is free-standing and has that mean ε, and the sunlight is AM1.5G. The sphere is far smaller than the wavelength, and a value for a range is a mean over photon energy. The dip is the lowest clear local minimum from 390 to 750 nm, and its place is only rough.", "r²SCAN puts the filled d bands of Cu too high, so any transitions from them begin too low, in a true metal by some tenths of an eV. r²SCAN misplaces the f levels of La, so the transitions from or to them are unreliable.", "The lowest plasmon is taken as the first energy at which ε₁ rises through zero with an ε₂ under 2, or under 5 if that zero is sharp. The strongest peak of energy loss can lie far higher. Over 8 eV ε₁ often grazes zero, so the plasmon can be many eV wide, and another zero could have counted. Its energy hasn't been tested against measurement."], "values": {"unscreened_plasma_energy_of_free_electrons_eV": 4.96, "least_unscreened_plasma_energy_over_polarisations_eV": 3.02, "polarisation_of_plasmon_and_onset": "across c", "lowest_plasmon_eV": 14.27, "interband_onset_eV": null, "reflectance_percent": {"450 nm": 51, "550 nm": 52, "633 nm": 52, "650 nm": 51}, "permittivity_at_633_nm": {"ε1": 0.93, "ε2": 19}, "dip_in_reflectance": {"wavelength_nm": 400, "reflectance_percent": 47}, "interband_ε2": {"0.5 eV": 72, "0.75 eV": 44, "1 eV": 24, "1.25 eV": 15, "1.5 eV": 15, "2 eV": 18, "3 eV": 13, "5 eV": 7.4}, "colour_CIELAB": {"L*": 77, "a*": -1, "b*": 1, "C*": 1}, "sunlight_absorbed_by_an_opaque_piece_percent": 41, "daylight_through_a_10_nm_film_percent": 25, "width_of_hyperbolic_range_eV": 0.0, "absorption_of_a_small_sphere_in_water_um2_per_um3": {"400 to 700 nm": 16, "700 to 1350 nm": 7.1}, "mean_interband_ε2_from_800_to_2500_nm": 30}, "structure": {"cell": {"a": 4.129, "c": 27.255}, "sites": [["La", "3a", 0, 0, 0], ["Ni", "3b", 0, 0, 0.5], ["Cu", "6c", 0, 0, 0.2312], ["Al", "6c", 0, 0, 0.1355], ["Al", "6c", 0, 0, 0.4112]], "relaxed_in": "r²SCAN", "starting_structure": "a calculated one from the Alexandria database"}, "ground_state": {"method": "r²SCAN", "program": "dft", "energy_above_hull_meV_per_atom": 101, "magnetic_order": "none"}, "notes_on_the_results": {"notes": ["The free electrons' plasma energy is 4.96 eV (5.7 across c and 3.0 along c). The plasmon is given for light polarised across c, where the crystal conducts best. That polarisation's ε₁ first rises through zero at 1.69 eV, but with an ε₂ of 18 that is too damped to count as a plasmon. The lowest zero that is sharp, or has little loss, is the plasmon at 14.27 eV.", "Up to 8 eV, the mean ε₂ of the transitions between bands has a local peak of 18 at 2.0 eV. For light polarised across c, the ε₂ of the transitions between bands is already over 1 at 0.3 eV, the lowest energy that is looked at, so no onset is given. A clear window, in which it stays under 1 just above the plasmon, is looked for only where the plasmon lies under 5 eV.", "At 633 nm, depending on the polarisation, it reflects 53% across c and 49% along c, a contrast of 4 points.", "The absorption of a small sphere of it in water has no strong, clear peak between 0.5 and 5 eV, but rises to 73 μm² per μm³ by 5 eV. The sphere's plasmon needs ε₁ near −3.5 and a small ε₂.", "From 1.99 eV to 3.60 eV, ε₁ is negative for one polarisation and positive for another, and that is the widest of several such stretches. But to count as hyperbolic it has to be larger in size than ε₂ in both, and no such range is 0.05 eV wide. Within that stretch it comes nearest at 3.28 eV, where ε is −3.5 + 14i across c and 3.8 + 15i along c."]}, "run_times": {"this_property": ["r²SCAN single point with independent-particle optics (8 atoms, 512 k-points, 99 bands, k·p interpolation between the k-points): 62 s on 4 vCPUs (AMD EPYC)."]}}